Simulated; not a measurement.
{"formula": "Al2(PO4)(OH)3", "space_group": "C2/m", "property": "spin–orbit splittings at the band edges", "method": {"name": "r²SCAN with spin–orbit coupling", "program": "dft", "known_error": "In our tests on 11 semiconductors with no atom heavier than tellurium, r²SCAN's split-off energies were typically 5% under the measured ones (in Carrier and Wei, arXiv:cond-mat/0403409), while its gaps are usually too narrow, and its spin splittings have had only one test against measurement (Sakano et al., arXiv:1205.3005)."}, "notes": ["The bands, and so the gap, were made self-consistent with spin–orbit coupling, with no atom moved.", "The crystal has an inversion, which with time reversal keeps every level twofold, so no band's spins are split.", "The remaining notes are on the crystal's structure and ground state.", "The gap in r²SCAN is typically 20 to 30% too narrow, by our tests."], "structure": {"cell": {"a": 13.173, "b": 8.016, "c": 5.071, "beta": 112.35}, "sites": [["Al", "4g", 0, 0.1989, 0], ["Al", "4i", 0.1868, 0, 0.9735], ["H", "4i", 0.1309, 0, 0.3977], ["H", "8j", 0.1037, 0.2497, 0.6786], ["P", "4i", 0.3508, 0, 0.6226], ["O", "4i", 0.0864, 0, 0.1949], ["O", "4i", 0.2549, 0, 0.7244], ["O", "4i", 0.3028, 0, 0.2943], ["O", "8j", 0.0801, 0.3423, 0.2855], ["O", "8j", 0.105, 0.1813, 0.8367]], "relaxed_in": "r²SCAN", "starting_structure": "a calculated one from the Materials Project"}, "values": {"r²SCAN_gap_without_the_coupling_eV": 6.19, "r²SCAN_gap_with_the_coupling_eV": 6.19, "valence_top_at": "Γ", "conduction_bottom_at": "Γ", "valence_spin_splitting_meV": 0, "valence_spin_splitting_coefficient_α_eV_Å": 0, "conduction_spin_splitting_meV": 0, "conduction_spin_splitting_coefficient_α_eV_Å": 0}, "ground_state": {"method": "r²SCAN", "program": "dft", "energy_above_hull_meV_per_atom": 0, "magnetic_order": "none"}, "notes_on_the_results": {"notes": ["Without the coupling, neither edge is a threefold level that lies clear of the other bands, so no split-off energy is given."]}, "run_times": {"this_property": ["r²SCAN+SOC single point with band energies (26 atoms, 36 k-points, with a search for the band edges over many further k-points): 11 s on 16 vCPUs (AMD EPYC)."]}}